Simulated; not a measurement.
{"material": "amorphous Hf₅₇Al₂₆Ti₁₇ oxide", "family": "amorphous high-κ oxides", "design": {"base": "Hf", "second": "Ti", "second_percent": 17, "third": "Al", "third_percent": 26, "fourth": null, "fourth_percent": 0, "nitrogen": 0}, "nominal_atomic_percent": {"Al": 9.06, "Hf": 19.86, "O": 65.16, "Ti": 5.92}, "method": "One cell of this glass, which learned potentials quenched from the melt and DFT then relaxed. One cell's values scatter about the glass's. Springs kept the hot anions from pairing. So fast a quench leaves more disorder than a real glass has, and the composition may really crystallise or unmix. VASP then calculated the cells in r²SCAN+rVV10 at one k-point, without spin. A cell counts as relaxed if no force is over 0.15 eV/Å. A learned potential proposes how the ions follow a strain or a field, and directions in which it slides are pinned. That can leave one cell's modulus a fifth too high. The moduli are Voigt's averages, an upper bound. Neighbours are counted within 1.32 times the cation's usual distance to its three nearest anions, and their means are over the cations. The mean bond length averages each kind of bond's median. The formation energy is from the elements' crystals and molecules, whose runs had their own cutoff and k-meshes, with no correction. The electrons' responses are plain r²SCAN's. The spectrum is of independent electrons on a finer mesh, with the empty bands raised by HSE06's shift. Tauc's line is fitted where α is 30,000 to 200,000 per cm, and no gap is given where it ends well below the cells' lowest transitions. The index is at 633 nm, from ε∞ in a finite field, with that spectrum's dispersion.", "check_against_measurements": {"summary": "Against measurements on dense films and bulk glasses of oxides and oxynitrides, this method's mean error, and its root-mean-square error in a change, were: density 1% low and 5% (45 cases); Young's modulus 18% low and 21% (29 cases); index 1% high and 3% (34 cases); dielectric constant κ 3% low and 37% (76 cases); Tauc gap 13% low and 23% (31 cases, and 1 with no value). Over amorphous materials of all sorts, they were 1% high and 2% for 50 bond lengths, and 1% high and 13% for 53 coordination numbers. No formation energy or thermal conductivity was compared.", "properties": {"density": {"bar": "met", "least_change_taken_as_resolved": "12%"}, "Young's modulus": {"bar": "missed, with an error in a change of 21% (23% among films), against a bar of 11% and 64% for predicting no change", "least_change_taken_as_resolved": "26%"}, "refractive index": {"bar": "missed, with an error in a change of 4.1% among films, against a bar of 3.5% and 19% for predicting no change", "least_change_taken_as_resolved": "7%"}, "dielectric constant κ": {"bar": "missed, with an error in a change of 37% (45% among films), against a bar of 15% and 90% for predicting no change", "least_change_taken_as_resolved": "57%"}, "Tauc gap": {"bar": "missed, with an error in a change of 23%, against a bar of 9% and 39% for predicting no change", "least_change_taken_as_resolved": "26%"}, "mean bond length": {"bar": "missed, with an error in a change of 2.7% among films, against a bar of 2% and 22% for predicting no change", "least_change_taken_as_resolved": "4%"}, "mean coordination number": {"bar": "missed, with an error in a change of 13% (15% among films), against a bar of 10% and 69% for predicting no change", "least_change_taken_as_resolved": "17%"}}}, "atoms_in_the_cell": {"Al": 8, "Hf": 20, "O": 64, "Ti": 6}, "density_g_per_cm3": 7.49, "youngs_modulus_gpa": 156.307, "mean_coordination": 5.912, "mean_bond_length_angstrom": 2.019, "formation_energy_ev_per_atom": -3.557, "static_dielectric_constant": 18.936, "refractive_index": 2.087, "tauc_gap_ev": 4.337, "bulk_modulus_gpa": 150.293, "shear_modulus_gpa": 58.91, "electronic_dielectric_constant": 4.216, "hse06_gap_between_levels_at_gamma_ev": 4.404, "failures": [], "structure_from_the_learned_potential": {"cubic_cell_side_angstrom": 10.427, "positions_angstrom": {"Al": [[0.985, 5.618, 2.742], [5.537, 2.118, 4.764], [4.043, 8.773, 0.616], [2.185, 8.71, 3.406], [1.82, 4.625, 7.627], [1.009, 0.49, 4.393], [0.014, 2.484, 2.551], [10.086, 7.133, 0.227]], "Hf": [[8.437, 1.487, 4.356], [6.304, 0.982, 10.002], [9.892, 8.266, 5.763], [6.872, 8.719, 4.601], [6.147, 3.36, 1.825], [0.037, 2.094, 7.574], [3.867, 5.648, 2.496], [7.971, 6.198, 8.142], [2.937, 1.213, 9.074], [9.375, 4.495, 5.541], [6.124, 5.496, 5.006], [4.246, 5.838, 9.795], [5.16, 8.153, 7.589], [2.363, 6.287, 5.228], [1.372, 3.796, 10.394], [2.713, 2.878, 4.857], [10.067, 9.606, 9.211], [6.035, 3.49, 7.708], [3.352, 1.009, 1.949], [9.303, 9.491, 2.464]], "O": [[1.577, 1.829, 3.202], [5.156, 1.598, 1.216], [5.224, 9.351, 5.691], [6.524, 7.099, 3.505], [0.843, 9.727, 2.91], [0.998, 7.73, 9.573], [3.274, 10.331, 0.105], [9.206, 0.412, 7.794], [6.29, 7.137, 9.141], [8.911, 7.99, 3.908], [9.378, 1.111, 2.415], [7.141, 1.842, 8.278], [5.474, 4.644, 3.221], [4.253, 6.32, 4.534], [2.413, 5.194, 9.236], [2.506, 4.489, 3.633], [0.423, 5.515, 4.479], [6.213, 9.84, 8.243], [8.02, 5.277, 4.158], [3.506, 9.383, 2.312], [0.183, 4.126, 7.097], [5.461, 3.636, 5.708], [7.468, 10.128, 3.383], [3.738, 7.839, 9.19], [4.323, 7.073, 1.102], [2.257, 6.963, 3.052], [1.479, 6.372, 7.164], [0.561, 8.946, 7.404], [1.276, 8.064, 4.951], [4.783, 2.093, 8.921], [10.305, 3.727, 1.372], [4.17, 2.102, 3.548], [7.485, 4.712, 6.651], [8.008, 9.138, 6.219], [8.686, 8.009, 8.995], [10.02, 6.444, 1.928], [2.618, 10.127, 4.572], [6.828, 2.444, 3.523], [9.821, 10.4, 4.861], [5.69, 9.446, 0.327], [8.951, 2.427, 6.173], [2.765, 4.4, 6.17], [3.211, 10.059, 7.767], [9.945, 3.049, 9.422], [9.412, 5.698, 9.77], [6.763, 1.083, 5.629], [7.444, 2.518, 0.451], [1.938, 2.925, 8.394], [9.673, 3.115, 3.973], [4.918, 5.054, 8.13], [2.4, 2.232, 0.569], [8.069, 10.235, 10.192], [9.234, 6.542, 6.561], [4.117, 1.575, 5.941], [7.888, 7.847, 1.346], [0.935, 0.693, 9.005], [4.687, 4.485, 0.812], [2.031, 5.176, 1.311], [7.667, 4.893, 1.499], [10.097, 8.913, 0.718], [6.357, 7.046, 6.417], [7.345, 4.443, 9.099], [3.413, 7.762, 6.611], [1.309, 1.7, 5.818]], "Ti": [[7.234, 8.547, 10.241], [8.638, 3.97, 10.367], [7.472, 0.342, 7.19], [3.69, 10.249, 6.027], [8.13, 6.334, 2.63], [1.997, 7.899, 8.021]]}}, "structure_relaxed_by_dft": {"cubic_cell_side_angstrom": 10.416, "positions_angstrom": {"Al": [[1.002, 5.573, 2.746], [5.53, 2.121, 4.759], [4.039, 8.761, 0.607], [2.17, 8.695, 3.389], [1.816, 4.62, 7.609], [0.999, 0.482, 4.369], [0.005, 2.483, 2.543], [10.191, 7.082, 0.282]], "Hf": [[8.42, 1.485, 4.354], [6.299, 0.975, 10.003], [9.878, 8.269, 5.746], [6.85, 8.699, 4.605], [6.138, 3.356, 1.827], [0.024, 2.092, 7.573], [3.879, 5.648, 2.497], [7.975, 6.212, 8.129], [2.929, 1.211, 9.058], [9.36, 4.495, 5.542], [6.119, 5.485, 5.014], [4.258, 5.833, 9.784], [5.155, 8.152, 7.588], [2.361, 6.288, 5.231], [1.384, 3.795, 10.37], [2.695, 2.872, 4.84], [10.049, 9.576, 9.194], [6.048, 3.475, 7.699], [3.343, 1.005, 1.947], [9.255, 9.476, 2.439]], "O": [[1.567, 1.813, 3.181], [5.155, 1.592, 1.222], [5.204, 9.351, 5.695], [6.501, 7.077, 3.497], [0.811, 9.693, 2.894], [1.024, 7.718, 9.566], [3.269, 10.32, 0.103], [9.198, 0.413, 7.791], [6.267, 7.113, 9.142], [8.873, 7.984, 3.903], [9.358, 1.109, 2.416], [7.147, 1.832, 8.285], [5.478, 4.637, 3.224], [4.253, 6.303, 4.534], [2.428, 5.184, 9.206], [2.491, 4.462, 3.58], [0.437, 5.509, 4.491], [6.21, 9.83, 8.244], [8.016, 5.279, 4.166], [3.492, 9.358, 2.297], [0.175, 4.123, 7.1], [5.45, 3.629, 5.702], [7.443, 10.12, 3.39], [3.737, 7.837, 9.185], [4.327, 7.067, 1.101], [2.259, 6.944, 3.067], [1.465, 6.363, 7.155], [0.554, 8.925, 7.395], [1.286, 8.08, 4.954], [4.784, 2.078, 8.914], [10.318, 3.747, 1.387], [4.17, 2.098, 3.543], [7.469, 4.711, 6.644], [8.0, 9.145, 6.202], [8.614, 8.06, 8.894], [10.024, 6.432, 1.963], [2.618, 10.131, 4.534], [6.823, 2.449, 3.523], [9.806, 10.386, 4.859], [5.683, 9.435, 0.322], [8.92, 2.43, 6.178], [2.752, 4.393, 6.146], [3.219, 10.025, 7.76], [9.948, 3.063, 9.428], [9.389, 5.751, 9.774], [6.74, 1.093, 5.633], [7.439, 2.529, 0.443], [1.936, 2.921, 8.379], [9.681, 3.103, 3.982], [4.934, 5.042, 8.115], [2.422, 2.235, 0.559], [8.066, 10.221, 10.218], [9.219, 6.539, 6.537], [4.094, 1.578, 5.935], [7.856, 7.842, 1.364], [0.935, 0.683, 8.986], [4.685, 4.48, 0.813], [2.025, 5.21, 1.272], [7.669, 4.884, 1.512], [10.068, 8.86, 0.704], [6.367, 7.066, 6.394], [7.366, 4.441, 9.079], [3.42, 7.717, 6.614], [1.301, 1.688, 5.809]], "Ti": [[7.226, 8.528, 10.227], [8.62, 3.979, 10.368], [7.464, 0.343, 7.187], [3.663, 10.248, 6.013], [8.111, 6.338, 2.64], [2.003, 7.891, 7.998]]}}, "run_times": ["melt and quench on the learned potential PET-MAD-S 1.6 (with VASP's single points, to correct its pressure), 6 runs (98 to 103 atoms): 5,550 to 8,080 s each on 4 vCPUs (AMD EPYC).", "r²SCAN+rVV10 relaxation in VASP, 6 runs (98 to 103 atoms): 341 to 2,100 s each on 16 vCPUs (AMD EPYC, Intel Xeon).", "r²SCAN response to a field in VASP, 4 runs (98 to 103 atoms): 1,607 to 1,935 s each on 16 vCPUs (AMD EPYC).", "r²SCAN+rVV10 force constants in VASP, 4 runs (98 to 103 atoms): 748 to 1,114 s each on 16 vCPUs (AMD EPYC, Intel Xeon).", "r²SCAN+rVV10 elastic constants in VASP, with no result: 1,055 s on 16 vCPUs (Intel Xeon).", "HSE06 levels in VASP, 4 runs (98 to 103 atoms): 191 to 305 s each on 16 vCPUs (AMD EPYC, Intel Xeon).", "r²SCAN optical spectrum in VASP, 4 runs (98 to 103 atoms): 496 to 834 s each on 16 vCPUs (AMD EPYC, Intel Xeon).", "r²SCAN+rVV10 elastic constants in VASP, 5 runs (98 to 103 atoms): 1,037 to 1,550 s each on 16 vCPUs (AMD EPYC, Intel Xeon)."]}